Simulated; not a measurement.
{"formula": "YScPdZn", "space_group": "P4mm", "property": "plasma frequency and Fermi velocity", "method": {"name": "r²SCAN", "program": "The DFT code and BoltzTraP2 26.3.1", "known_error": "In our tests on 28 metals, its plasma frequencies missed the measured ones by 13% in the median and were mostly too high, most of all in the magnets Fe and FeSn, at 1.7 and 2.6 times the measured."}, "notes": ["BoltzTraP2 interpolated the bands from 243 irreducible k-points. The sums over the Fermi surface are at 300 K, without spin–orbit coupling. The plasma frequency is Drude's, unscreened. All electrons are taken to have one mean free path λ, which isn't calculated. Correlations that make electrons heavier are left out."], "structure": {"cell": {"a": 3.424, "c": 6.834}, "sites": [["Y", "1a", 0, 0, 0], ["Sc", "1a", 0, 0, 0.4904], ["Pd", "1b", 0.5, 0.5, 0.2756], ["Zn", "1b", 0.5, 0.5, 0.7166]], "relaxed_in": "r²SCAN", "starting_structure": "a calculated one from the Alexandria database"}, "values": {"plasma_frequency_eV": 4.3, "rms_fermi_velocity_1e5_m_per_s": 4.89, "resistivity_times_mean_free_path_1e-16_ohm_m2": 13.4, "lowest_plasma_frequency_eV": 3.79, "highest_plasma_frequency_eV": 4.53, "resistivity_times_mean_free_path_along_best_axis_1e-16_ohm_m2": 12.3, "resistivity_times_mean_free_path_along_worst_axis_1e-16_ohm_m2": 16.5}, "ground_state": {"method": "r²SCAN", "program": "dft", "energy_above_hull_meV_per_atom": 20, "magnetic_order": "none"}, "notes_on_the_results": {"notes": ["The plasma frequency is 4.53 eV in the ab plane and 3.79 along c, with a root mean square of 4.30. On their own k-mesh, these sums have 0.59 states per eV and atom at the Fermi level.", "The resistivity times λ is 12.3 × 10⁻¹⁶ Ω m² in the ab plane and 16.5 along c, with a harmonic mean of 13.4."]}, "run_times": {"this_property": ["r²SCAN single point with band energies, 3 runs (4 atoms, 512 k-points): from 12 s (bands at 105 k-points) to 18 s (bands at 320 k-points) on 4 vCPUs (AMD EPYC), summing to 44 s.", "BoltzTraP2, band interpolation and Boltzmann transport, 2 runs (4 atoms, 4 bands): 8 s (105 irreducible k-points) and 8 s (243 irreducible k-points) on 4 vCPUs (AMD EPYC).", "Together these used 4.0 vCPU-minutes."]}}